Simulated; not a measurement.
{"formula": "Sc2MnCu3", "space_group": "P6_3/mmc", "property": "altermagnetism and spin splitting", "method": {"name": "r²SCAN", "program": "dft", "known_error": "Its classing of a given order agreed with a second analysis for all 137 antiferromagnets in our tests, so it is as sure as the calculated order and structure."}, "notes": ["These values belong to the calculated collinear order, which may well not be the real one, and another order would have others.", "The remaining notes are on the crystal's structure and ground state.", "r²SCAN can give a metal moments that are too large, or that the real one lacks, and can choose the wrong order."], "caution": "The crystal's structure or ground state is in some doubt; see the notes after the results.", "structure": {"cell": {"a": 5.102, "c": 8.208}, "sites": [["Sc", "4f", "1/3", "2/3", 0.0595], ["Mn", "2a", 0, 0, 0], ["Cu", "6h", 0.8302, 0.6604, 0.25]], "relaxed_in": "r²SCAN", "starting_structure": "a calculated one from the Alexandria database"}, "values": {"is_altermagnet": false, "largest_spin_moment_within_a_sphere_μB": 3.55, "best_other_order_less_best_altermagnet_meV_per_magnetic_atom": -109}, "ground_state": {"method": "r²SCAN", "program": "dft", "energy_above_hull_meV_per_atom": 40, "magnetic_order": "antiferromagnetic", "kind_of_order_is_decided_in_this_method": false}, "notes_on_the_results": {"notes": ["In the calculated order, spins are parallel out to 4.10 Å, and opposed in 2/3 of the Mn–Mn pairs at 5.10 Å and in 2/3 at 6.55 Å. The real crystal's pattern can be another.", "It isn't an altermagnet, since a translation takes one spin's atoms to the other's, which makes the two spins' bands the same at every k-point. Of the orders that were searched, the best altermagnet lies 109 meV per Mn higher. That compares the best order of each sort on the structure and k-points of the search's rougher runs, and so leaves out what each gains by relaxing.", "The remaining notes are on the crystal's structure and ground state.", "The magnetic order is undecided, since the lowest states are too close to rank with confidence."]}}